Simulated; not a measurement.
{"title": "Electromigration: the electrons' wind on dissolved Si as it jumps into a vacancy of Au", "method": "Plane-wave PAW DFT, at 570 eV with a Fermi–Dirac smearing of 0.1 eV and no spin–orbit coupling, in a cell of 64 sites at the cold lattice. r²SCAN relaxed this named jump's ends, from shaken starts, and its path, by a nudged elastic band of five images, and searched its start and top for lower electronic states. Other routes through the crystal weren't searched here. On a spline through that band, and with no further relaxation, 13 images (half of them by symmetry) gave self-consistent Hamiltonians on 4×4×4 k-points, which the program projected on s, p and d orbitals on 2×2×2. The highest energy is that of a parabola through the top three. The wind is from our own script, and not from that program. It sets each Hamiltonian into the infinite crystal, solves for the scattered waves at the Fermi level (broadened by 0.06 eV) to all orders, fills them as a current would with one relaxation time for all, and sums their work on the atom and its yielding neighbours. Between images it interpolates the Hamiltonians by a cubic, and takes more points of that wherever the force peaks. PBEsol, RPBE and LAK take the same path, scaled to each one's own volume of the crystal, and start from the same spin state. This is a jump in the bulk, whereas atoms in a thin line mostly move along its boundaries and faces. LAK's energies aren't given.", "our tests": "From cells of 64 sites to ones of 108 or 125, r²SCAN's K changed by 1 to 11% for the own atoms of Al, Cu and Mo, by 9 µΩ·cm (over half of a value near zero) for Rh's, and by 40% for Ni in NiAl. From about 100 sites to twice as many, it changed by 7% for that jump and by 4% for one of Al in CuAl2. Twice as many images changed it by 2% or less for Mn in Cu and Nb in Al3Nb, by 3 and 12 µΩ·cm (17% and nearly all, of values near zero) for Ir in IrAl and Rh in RhSi, and by 6 to 48% for Co in Cu, Rh, Ir, W and Co2Si, whose electronic state seems to switch on the way. A band of 11 images changed it by at most 5% in five crooked jumps, and twice the broadening raised Mo's by 11%. On unrelaxed jumps in PBEsol, a rough second route through the program's own linear response gave the force at the top within about 15% in Cu and Al and 35% in Mo. The single relaxation time is untested, and matters most where electrons and holes nearly cancel.", "lab check": "This method missed its lab check. Against 14 firmly measured effective charges times resistivities, nearly all in noble or simple metals, the main method had the wrong sign in 1 (sodium, whose cold cell distorted), and erred by a factor of 1.7 on average, with a wrong sign counted as tenfold. Against 14 less certain ones it had the wrong sign in 4, and the factor was 3.3. In transition metals its sign was wrong in 3 of 4. Most measurements include the direct force, and laboratories differ severalfold. We found none for Ru, Mo, Rh, Ir, W or a compound.", "host": {"formula": "Au", "structure": "fcc", "space group": "Fm-3m (225)", "a, b and c in r²SCAN, Å": [4.124, 4.124, 4.124]}, "jump": {"sites": "from the Au site to another", "length, Å": 2.92, "in units of a, b and c": [0.0, 0.5, 0.5]}, "result": {"about": "K is the current's work over the whole jump, divided by the jump's length, the charge e and the current density. It's negative where the atom is pushed along the electrons' flow, towards the anode, and K over the metal's resistivity is the wind's part of this jump's effective charge Z*. The field's direct force isn't in it. An element's measured Z* combines all the jumps that carry it through the crystal, and a solute's also has the flow of vacancies around it.", "the wind's coefficient K, in µΩ·cm, for a current along the jump": {"r²SCAN": -249, "PBEsol": -207, "RPBE": -271, "LAK": -348}, "K with the Fermi level 0.05 eV lower and higher, in r²SCAN": [-247, -251], "direction": "As calculated, with the current along the jump, the wind pushes it along the electrons' flow in each method, and their range is 52% of their mean. This record's doubts may reach the sign too.", "the size of its mean force at 10 MA/cm², in r²SCAN, eV/µm": 0.25, "the highest energy over the start, with no current, eV": {"r²SCAN": 0.08, "PBEsol": 0.05, "RPBE": 0.11}, "rates": {"about": "The common logarithm of (kT/h) exp(−E/kT), per second, for this jump once the vacancy is there, with the highest energy as E. The prefactor is assumed, so it may be a power of ten or two off. In our tests, larger cells changed such barriers by up to 7%, or by up to about 2.5 powers of ten at 105 °C.", "105 °C": {"r²SCAN": 11.8, "PBEsol": 12.2, "RPBE": 11.4}, "400 °C": {"r²SCAN": 12.5, "PBEsol": 12.8, "RPBE": 12.3}}}, "along the path, in r²SCAN": {"the atom's progress along the jump at each image, Å": [0.55, 0.43, 0.41, 0.57, 0.87, 1.19, 1.48, 1.72, 2.0, 2.33, 2.54, 2.53, 2.37], "energy at each image, eV": [0.0, 0.04, 0.08, 0.08, 0.07, 0.08, 0.07, 0.08, 0.07, 0.08, 0.08, 0.04, 0.0], "K in each stretch between images, µΩ·cm (none where the atom advances under 0.08 Å, though the work there counts in the whole)": [null, null, -357, -431, -447, -396, -468, -509, -404, -263, null, null], "its nearest atoms in r²SCAN, Å": {"at the start": ["1 Au at 2.49", "1 Au at 2.52", "3 Au at 2.53", "1 Au at 2.94", "1 Au at 2.98"], "at the top": ["3 Au at 2.57", "1 Au at 2.59", "1 Au at 2.71"]}, "the whole defect's resistivity, µΩ·cm per at.%": {"by our script, with Ziman's formula, along the jump": {"at the start": 8.44, "at the middle image": 9.23}, "at the start, as a mean over directions": {"by that formula": 7.27, "by the program's own solver, in r²SCAN": 6.8}}}, "series": ["The electrons' wind on dissolved Si in conductors for wiring", "The electrons' wind on atoms that jump 2.92 Å into a vacancy of Au"], "structures, in r²SCAN": {"crystal": {"primitive vectors, Å": [[0.0, 2.0622, 2.0622], [2.0622, 0.0, 2.0622], [2.0622, 2.0622, 0.0]], "atoms, Å": ["Au 0 0 0"], "supercell, in primitive vectors": [[4, 0, 0], [0, 4, 0], [0, 0, 4]]}, "the jump's two sites, Å": [[0.0, 0.0, 0.0], [0.0, 2.0622, 2.0622]], "the atom and its nearest at the start, from its first site": ["Si -0.002 0.375 0.399", "Au -0.004 -1.376 -1.374", "Au -1.906 0.038 2.021", "Au -1.896 2.012 0.03", "Au 1.898 2.006 0.032", "Au 1.912 0.03 2.021", "Au -0.004 -2.088 2.005", "Au 0.003 2.007 -2.101", "Au 2.222 -2.143 0.036", "Au -2.226 -2.146 0.036", "Au 2.22 0.03 -2.143", "Au -2.221 0.036 -2.149", "Au 0.002 0.021 4.135", "Au 0.005 4.131 0.017", "Au -4.14 0.009 0.003", "Au 4.143 0.006 0.01", "Au -0.003 -4.078 -0.041", "Au 0.001 -0.044 -4.082"], "the atom and its nearest at the top, from its first site": ["Si -0.001 0.431 0.201", "Au 1.963 2.076 0.047", "Au -1.962 2.079 0.045", "Au -1.829 0.061 1.974", "Au 1.842 0.055 1.977", "Au 0 1.976 -2.03", "Au -0.005 -1.862 -1.866", "Au 2.124 0 -2.073", "Au -2.128 0.002 -2.081", "Au 0 -2.134 2.062", "Au 2.089 -2.076 0.015", "Au -2.096 -2.081 0.017", "Au 0.003 4.146 0.034", "Au 0.004 0.018 4.131", "Au -4.113 0.007 0.005", "Au 4.114 0.003 0.012", "Au -0.001 -0.007 -4.119", "Au -0.003 -4.125 -0.006", "Au -2.008 4.109 2.08", "Au 2.014 4.113 2.082"]}, "notes_on_the_results": {"doubts": ["Another atom moves 1.0 Å from its site on the way."]}, "run_times": ["r²SCAN relaxation of the perfect crystal (1 atoms): 6 s on 8 vCPUs (AMD EPYC).", "r²SCAN relaxations and nudged elastic band in the DFT code (63 atoms): 6,490 s on 16 vCPUs (Intel Xeon Platinum 8488C).", "r²SCAN single points along a jump, with their models in local orbitals, in the DFT code (63 atoms): 2,122 s on 16 vCPUs (Intel Xeon).", "PBEsol stresses of the perfect crystal, for its volume, in the DFT code (1 atoms): 8 s on 8 vCPUs (AMD EPYC).", "PBEsol single points along a jump, with their models in local orbitals, in the DFT code (63 atoms): 999 s on 16 vCPUs (Intel Xeon).", "RPBE stresses of the perfect crystal, for its volume, in the DFT code (1 atoms): 7 s on 8 vCPUs (AMD EPYC).", "RPBE single points along a jump, with their models in local orbitals, in the DFT code (63 atoms): 738 s on 16 vCPUs (AMD EPYC).", "LAK stresses of the perfect crystal, for its volume, in the DFT code (1 atoms): 8 s on 8 vCPUs (AMD EPYC).", "LAK single points along a jump, with their models in local orbitals, in the DFT code (63 atoms): 893 s on 16 vCPUs (AMD EPYC).", "r²SCAN residual resistivity in the DFT code (63 atoms): 95 s on 16 vCPUs (AMD EPYC)."]}